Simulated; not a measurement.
{"formula": "MgGa2S4", "space_group": "P-42m", "property": "band gap under pressure", "method": {"name": "r²SCAN, from cells of slightly less and more volume with the shape and atoms relaxed, at 0 K", "program": "dft", "known_error": "In our tests of r²SCAN on nine mostly stiff crystals without moments, the gap's dE/d ln V was on average 1.0 eV from the measured one and its dE/dP 7 meV per GPa, though a soft crystal's error per GPa can be many times that."}, "notes": ["The remaining notes are on the crystal's structure and ground state.", "The gap in r²SCAN is typically 20 to 30% too narrow, by our tests."], "values": {"gap_slope_with_pressure_meV_per_GPa": 84.3, "gap_slope_with_log_volume_eV": -4.23, "least_direct_gap_slope_with_log_volume_eV": -3.89, "hydrostatic_bulk_modulus_GPa": 50.2}, "structure": {"cell": {"a": 5.199, "c": 5.698}, "sites": [["Mg", "1a", 0, 0, 0], ["Ga", "2f", 0.5, 0, 0.5], ["S", "4n", 0.264, 0.264, 0.2596]], "relaxed_in": "r²SCAN", "starting_structure": "a calculated one from the Alexandria database"}, "ground_state": {"method": "r²SCAN", "program": "dft", "energy_above_hull_meV_per_atom": 23, "band_gap_eV": 2.6, "magnetic_order": "none"}, "notes_on_the_results": {"notes": ["With 2% less and more volume (steps of 0.02 in ln V), and the shape and atoms relaxed, the pressure changes by +1.04 and −0.97 GPa, which is a bulk modulus of 50.2 GPa. Each 1% of volume changes a by 0.26% and c by 0.48%.", "The r²SCAN gap changes by +83 meV when squeezed and by −86 meV when stretched, so dE/d ln V is −4.23 eV and dE/dP is 84.3 meV per GPa.", "The least direct gap changes by +76 meV when squeezed and by −79 meV when stretched, so its dE/d ln V is −3.89 eV and its dE/dP is 77.5 meV per GPa.", "The remaining notes are on the crystal's structure and ground state.", "The crystal lies 23 meV per atom above another structure of this formula, one from the Materials Project in space group C2/c."]}, "run_times": {"this_property": ["r²SCAN relaxation in a fixed cell, 7 runs (7 atoms, 250 k-points): from 16 s (1 step) to 32 s (2 steps) on 4 vCPUs (Intel Xeon), summing to 2.9 min.", "r²SCAN single point with band energies, 3 runs (7 atoms): from 9 s (54 k-points, bands at 24 k-points) to 10 s (54 k-points, bands at 33 k-points) on 4 vCPUs (Intel Xeon), summing to 29 s.", "Together these used 14 vCPU-minutes."]}}